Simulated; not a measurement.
{"formula": "Sr6ZrO8", "space_group": "Fm-3m", "property": "point defect", "of": {"defect": "Zr on Sr's site"}, "method": {"name": "DD-RSH-CAM supercell at one k-point, with the atoms held where r²SCAN left them after a search in PBEsol, and corrected for its size", "program": "VASP 6.6.1, with our DFT code for the band gap and the permittivities, and pydefect 0.10.1 for the correction", "known_error": "This sort of defect wasn't checked systematically, but donors' levels deeper than 0.1 eV were 0.4 eV from measured ones on average, and anion vacancies' 0.2 eV."}, "notes": ["VASP then ran DD-RSH-CAM on five of the defect's structures and on the perfect cell, with the atoms held. Those are the states that were stable in r²SCAN or might become so, with any other spin that lay lowest in PBEsol but that neither of the two could hold, and the hybrid hasn't tested any other charge. The valence-band top is the perfect cell's highest level, moved by r²SCAN's step from its k-point to the true top, and the gap of 6.9 eV is DD-RSH-CAM's by our DFT code. DD-RSH-CAM's share of exact exchange falls from 100% at short range to 30% at long range, which is the inverse of the crystal's electronic permittivity, and is half way between at 0.4 Å. Where a band edge is made of d levels whose shell isn't full, DD-RSH-CAM's gap can be far too wide: by 1 to 3 eV in the monoxides from MnO to NiO (Liu et al., 2020, J. Phys.: Condens. Matter 32, 015502). In our tests it is 0.7 eV too wide in TiO₂, whose shell is empty, and in LiCoO₂, whose cobalt has no moment, it is 6.5 eV where HSE06 gives 4.2.", "Where Zr has a partly filled d or f shell, its levels are less sure, since its structures and spins come from semilocal functionals, and a hybrid too can misplace such a shell.", "Each charge's spin was chosen at a k-point that splits degenerate levels, and in PBEsol unless another came close there, so a higher one may be the true one. Only the nearest neighbours are listed, so longer bonds may be left out.", "The remaining notes are on the crystal's structure and ground state.", "The gap in r²SCAN is typically 20 to 30% too narrow, by our tests."], "caution": "Some of these results are doubtful; see the notes after them.", "values": {"host_band_gap_eV": 6.92, "stable_charges": [2, 1, 0, -1], "transition_levels": [{"charges": "+2/+1", "above_valence_band_eV": 5.73, "below_conduction_band_eV": 1.19}, {"charges": "+1/0", "above_valence_band_eV": 6.19, "below_conduction_band_eV": 0.73}, {"charges": "0/-1", "above_valence_band_eV": 6.35, "below_conduction_band_eV": 0.57}]}, "structure": {"cell": {"a": 10.145}, "sites": [["Sr", "24d", 0, 0.25, 0.25], ["Zr", "4a", 0, 0, 0], ["O", "8c", 0.25, 0.25, 0.25], ["O", "24e", 0.211, 0, 0]], "relaxed_in": "r²SCAN", "starting_structure": "a calculated one from the Alexandria database"}, "ground_state": {"method": "r²SCAN", "program": "our DFT code", "energy_above_hull_meV_per_atom": 19, "magnetic_order": "none"}, "notes_on_the_results": {"notes": ["Charges from +2 to −2 were calculated, in a supercell of 60 atoms whose images lie 10.1 Å apart. There, at one mean-value k-point, away from Γ, VASP relaxed 22 defect structures with PBEsol, and then, with r²SCAN, the best at each charge that the defect held. A relaxation stops, often at its first step in the second functional, once it is predicted to gain under 4 meV more in the first or 8 meV in the second, and that gain is counted. One that runs out of steps may have up to 50 meV left. The size correction (after Kumagai and Oba) uses a static permittivity of 13.7.", "As the Fermi level rises through the gap, the defect's charge goes from +2 to +1, then 0, then −1. (+2/+1) lies 5.73 eV above the valence-band top and 1.19 eV below the conduction-band bottom. (+1/0) lies 6.19 eV above the valence-band top and 0.73 eV below the conduction-band bottom. (0/−1) lies 6.35 eV above the valence-band top and 0.57 eV below the conduction-band bottom.", "Counting from the valence-band top, the study from r²SCAN's energies, in HSE06's gap of 5.3 eV, has (+2/+1) at 3.94 eV; (+1/−1) unsettled at 5.19 eV. That puts (+2/+1) 1.36 eV below HSE06's conduction-band bottom. That study's energy at a charge of +1 isn't plain r²SCAN's, whose self-interaction tends to spread a carrier. The trapped electron's energy is taken from its orbital, as calculated in the same structure without that carrier. Not all of that study's levels are settled.", "At a charge of +2, it has 6 O at 2.17 to 2.21 Å, where Sr had 6 O at 2.54 to 2.57 Å. At a charge of +1, with one unpaired electron and 88% of the atoms' spin on one Zr, it has 6 O at 2.20 to 2.36 Å, where Sr had 6 O at 2.54 to 2.57 Å. At a charge of 0, with two unpaired electrons and 87% of the atoms' spin on one Zr, it has 6 O at 2.35 to 2.46 Å, where Sr had 6 O at 2.54 to 2.57 Å. At a charge of −1, with three unpaired electrons and 84% of the atoms' spin on one Zr, it has 6 O at 2.50 to 2.55 Å, where Sr had 6 O at 2.54 to 2.57 Å.", "With self-interaction taken out, the study in r²SCAN traps an electron 1.36 eV from the conduction-band bottom, at a charge of +1. Methods can differ by half an eV or more on such a carrier, even on one structure.", "The charge 0 is stable by only 0.08 eV, which is within this method's error, so it may not be stable at all."]}, "run_times": {"this_property": ["Our DFT code, r²SCAN DFPT permittivity and Born charges with their ground state (15 atoms, 4×4×4 k-mesh, further k-points of its own for the field's response): 13 s on 16 vCPUs (AMD EPYC).", "Our DFT code, RPA@r²SCAN dielectric matrix at one q-point with its ground state (15 atoms, 4 k-points, 1,089 empty bands, 150 eV screening cutoff): 20 s on 16 vCPUs (AMD EPYC).", "Our DFT code, DD-RSH-CAM single point (15 atoms, 3×3×3 k-mesh): 20 s on 16 vCPUs (AMD EPYC).", "Our DFT code, DD-RSH-CAM's screened stand-in single point with band energies (15 atoms, 3×3×3 k-mesh, bands at 1 k-point): 29 s on 16 vCPUs (AMD EPYC).", "Our DFT code, r²SCAN single point (15 atoms, 4×4×4 k-mesh): 7 s on 4 vCPUs (Intel Xeon 6975P-C).", "Our DFT code, HSE06 single point with band energies (15 atoms, 3×3×3 k-mesh, bands at 1 k-point): 19 s on 16 vCPUs (AMD EPYC).", "Our DFT code, r²SCAN single point with band energies (15 atoms, 4×4×4 k-mesh, bands at 4 k-points): 6 s on 4 vCPUs (Intel Xeon).", "Our DFT code, r²SCAN DFPT Γ-point phonons, permittivity and Born charges with their ground state (15 atoms, 4×4×4 k-mesh, further k-points of its own for the field's response): 73 s on 4 vCPUs (AMD EPYC 9R45).", "pydefect, finite-size charge corrections, 30 runs: 2 to 4 s each on 4 vCPUs, summing to 65 s.", "Its runs, timed or not, include those on the perfect crystal, and the semilocal search for the defect's structures."]}}